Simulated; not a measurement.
{"formula": "CdCl2", "space_group": "R-3m", "property": "relaxed structure and ground state", "method": {"name": "revPBE", "program": "dft", "in_general": "The crystal is relaxed with density functional theory in a plane-wave PAW code, using revPBE, a GGA functional, with spin. DFT starts from a learned potential's guess (PET-MAD or PET-OMat) where that lies near the starting structure, and from the starting structure too where the guess goes far. A few collinear magnetic orders are tried wherever a moment survives, and the relaxation keeps the starting symmetry unless such an order lowers it. All this is at 0 K, for perfectly ordered crystals, without zero-point energy, spin–orbit coupling, a Hubbard U or long-range dispersion forces."}, "caution": "Some of these results are doubtful; see the notes after them.", "structure": {"cell": {"a": 3.966, "c": 23.817}, "sites": [["Cd", "3a", 0, 0, 0], ["Cl", "6c", 0, 0, 0.273]], "relaxed_in": "revPBE", "starting_structure": "a measured one from the Crystallography Open Database", "before_relaxation": {"space_group": "R-3m", "cell": {"a": 3.853, "c": 17.458}, "sites": [["Cd", "3a", 0, 0, 0], ["Cl", "6c", 0, 0, 0.25]]}}, "values": {"volume_Å3_per_atom": 36.04, "density_g_per_cm3": 2.82, "formation_energy_eV_per_atom": -1.083, "band_gap_eV": 3.81, "least_direct_gap_eV": 3.81, "magnetic_order": "none"}, "measured": ["Measured at an unlisted temperature: a = 3.853 Å and c = 17.458 Å (Zeitschrift für Kristallographie 74, 546, 1930; COD 1011332). Cells that old were often given in kX units, and so may be 0.2% too short. The relaxed volume is 44.5% larger. In the measured cell, the relaxed fractional coordinates put every atom within 0.41 Å of its measured place."], "notes_on_the_results": {"notes": ["Relaxed CdCl₂: space group R-3m, 3 atoms in the primitive cell, 36.04 Å³ per atom, 2.82 g/cm³", "Neighbours: Cd has 6 Cl at 2.70 Å [CdCl₆ octahedron, angles 86 to 94°]. Cl has 3 Cd at 2.70 Å. The shortest Cd–Cd distance is 3.97 Å.", "The strongest bonds, judged by their lengths, form layers, and the shortest contact between those is Cl–Cl at 5.56 Å.", "DFT ends in this structure from a learned potential's guess, which lay near the starting structure.", "Formation energy: −1.083 eV per atom, from hcp Cd (space group P6_3/mmc) and Cl₂ molecules.", "Magnetism: no moments survive from a start with parallel spins.", "Band gap (revPBE): 3.81 eV, direct, at Γ. The valence bands are as high at the zone-boundary point k = (0, 0, 1.5), to within 0.01 eV. Here k is in the reciprocal axes of the conventional cell."], "on_the_method": {"caveats": ["Its layers, chains or molecules are all but unbound in this functional, so its volume probably depends on where the relaxation stopped."]}}, "run_times": {"this_calculation": ["revPBE single point (3 atoms, 108 k-points, spin-polarised): 4 s on 4 vCPUs (AMD EPYC).", "revPBE relaxation, 3 runs (3 atoms): from 2 s (432 k-points, 2 steps) to 26 s (108 k-points, 21 steps) on 4 vCPUs (AMD EPYC), summing to 31 s.", "revPBE single point with band energies, 2 runs (3 atoms, 100 k-points): 3 s (bands at 81 k-points) and 3 s (bands at 7 k-points) on 4 vCPUs (AMD EPYC).", "Together these used 2.7 vCPU-minutes."]}}